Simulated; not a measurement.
{"formula": "LaSbOSe2", "space_group": "P4/nmm", "property": "orbital make-up of the electronic states", "method": {"name": "r²SCAN+rVV10, with Löwdin's projections of the states", "program": "our DFT code", "known_error": "In our tests on 61 crystals, our DFT code and VASP agreed within 0.05 eV on a centre and 1 point on a share nine times in ten, but another choice of orbitals often changes a share by 10 to 60% of itself, and typically moves a centre by 0.1 eV, or by 0.3 for an early metal's d and 0.7 for a metal's p."}, "notes": ["Our DFT code projects the states on free atoms' orbitals, made orthogonal by Löwdin's method, and our own script averages over energy, so counts and shares are approximate.", "A shell's centre is the mean energy of the middle 80% of its filled states, over all its element's atoms, and its marks are the means around their 10% and 90% points. Its count includes its share of the bonds, so a formally empty shell has one too.", "What a shell has below the lowest energy that is counted, as in the 2s bands of N, O and F, is left out, so its count can be short.", "Energies are from the Fermi level, and states are counted down to −12 eV, or −17 for Sb 5s. A shell may have gaps between its marks, so its centre is a mean and needn't be a level. Weight in a distant band can pull a mark far out, and the centre too.", "Densities of states are of both spins, and are converged to about 5%, except beside narrow peaks and in dips. Those at the Fermi level are averaged over about 0.1 eV, so beside a steep edge they take in its tail.", "The rest of the states lies in shells that aren't named, such as most elements' outer s, or in no orbital, as between the atoms. Most metals' empty p shells aren't projected on, so their neighbours' counts and shares take in part of that weight.", "The d shell of La is wide enough to take in part of the neighbours' states, so its weight in the filled states and at the Fermi level can be too high.", "The f shell of La is empty in the free atom, so its count is mixed in from other states, and its weight in the filled states and at the Fermi level depends much on the projection.", "These states are calculated without spin–orbit coupling, which would split Sb 5p and Se 4p.", "The remaining notes are on the crystal's structure and ground state.", "The ground state's two gaps alone don't show whether spin–orbit coupling has inverted the bands."], "caution": "The crystal's structure or ground state is in some doubt; see the notes after the results.", "values": {"filled_shells": {"La 5d": {"electrons_per_atom": 1.3, "centre_eV": -3.48, "lower_mark_eV": -4.4, "upper_mark_eV": -2.0}, "La 4f": {"electrons_per_atom": 0.2, "centre_eV": -2.61, "lower_mark_eV": -3.8, "upper_mark_eV": -1.4}, "Sb 5s": {"electrons_per_atom": 1.9, "centre_eV": -9.06, "lower_mark_eV": -13.6, "upper_mark_eV": -2.3}, "Sb 5p": {"electrons_per_atom": 2.2, "centre_eV": -3.82, "lower_mark_eV": -5.4, "upper_mark_eV": -1.7}, "O 2p": {"electrons_per_atom": 4.7, "centre_eV": -3.18, "lower_mark_eV": -4.1, "upper_mark_eV": -2.1}, "Se 4p": {"electrons_per_atom": 4.5, "centre_eV": -2.65, "lower_mark_eV": -5.4, "upper_mark_eV": -1.2}}, "states_at_the_fermi_level_per_eV_per_atom": 0.005, "mean_states_per_eV_per_atom_in_ranges_from_the_fermi_level": {"−1.5 to 0 eV": 0.33, "−0.3 to 0 eV": 0.006, "0 to 0.3 eV": 0.039, "0 to 1.5 eV": 0.15}, "shares_at_the_fermi_level_percent": {"Sb 5p": 51, "Se 4p": 27, "Sb 5s": 7, "La 5d": 1, "O 2p": 1, "La 4f": 1, "the rest": 13}, "states_at_the_fermi_level_per_eV_per_atom_of_its_element": {"La 5d": 0.0, "La 4f": 0.0, "Sb 5s": 0.002, "Sb 5p": 0.012, "O 2p": 0.0, "Se 4p": 0.003}}, "structure": {"origin_choice": 2, "cell": {"a": 4.074, "c": 14.41}, "sites": [["La", "2c", 0.25, 0.25, 0.0857], ["Sb", "2c", 0.25, 0.25, 0.632], ["O", "2a", 0.75, 0.25, 0], ["Se", "2c", 0.25, 0.25, 0.3903], ["Se", "2c", 0.25, 0.25, 0.8077]], "relaxed_in": "r²SCAN+rVV10", "starting_structure": "a calculated one, made by putting other elements into a structure from the Materials Project or the Crystallography Open Database and relaxing it with the learned potential PET-OMat"}, "ground_state": {"method": "r²SCAN+rVV10", "program": "our DFT code", "energy_above_hull_meV_per_atom": 0, "magnetic_order": "none"}, "notes_on_the_results": {"notes": ["Within 1.5 eV of the Fermi level the density of states, per eV and atom and averaged over about 0.1 eV, is highest (1.10) at the lower end of that range. Unaveraged, it is under 0.002, as in a gap or a very light band, from about −0.13 to +0.13 eV.", "The remaining notes are on the crystal's structure and ground state.", "The ground state's bands, in r²SCAN+rVV10, touch or overlap only slightly, and that functional can close a real gap."]}, "run_times": {"this_property": ["Our DFT code, r²SCAN+rVV10 single point with density of states (10 atoms, 147 k-points, 1,280-point k-mesh for the density of states): 19 s on 16 vCPUs (AMD EPYC)."]}}